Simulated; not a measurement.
{"formula": "Mg7Pd2In2", "space_group": "Immm", "property": "optical response and colour of a metal", "method": {"name": "r²SCAN", "program": "dft", "known_error": "In our tests on 21 metals, its reflectance near 633 nm missed the measured one by 4 percentage points in the median, but by 19 to 28 in copper, TiN and AuAl₂, and in an earlier test by 38 in VN."}, "notes": ["The spectrum is that of independent particles, without local fields or spin–orbit coupling. The free electrons' damping isn't calculated, but taken as 0.1 eV. The transitions between bands are smeared by 0.1 eV, and their lifetimes, which would smooth peaks and dips, are left out.", "A reflectance is a flat surface's at normal incidence, and the colour is that of its mirror reflection in daylight. They and ε are means over polarisations. The film is free-standing and has that mean ε, and the sunlight is AM1.5G. The sphere is far smaller than the wavelength, and a value for a range is a mean over photon energy. The dip is the lowest clear local minimum from 390 to 750 nm, and its place is only rough.", "The lowest plasmon is taken as the first energy at which ε₁ rises through zero with an ε₂ under 2, or under 5 if that zero is sharp. The strongest peak of energy loss can lie far higher. Over 8 eV ε₁ often grazes zero, so the plasmon can be many eV wide, and another zero could have counted. Its energy hasn't been tested against measurement."], "structure": {"cell": {"a": 4.572, "b": 9.047, "c": 10.68}, "sites": [["Mg", "2a", 0, 0, 0], ["Mg", "4j", 0.5, 0, 0.1566], ["Mg", "8l", 0, 0.2702, 0.1455], ["Pd", "4h", 0, 0.2643, 0.5], ["In", "4i", 0, 0, 0.3514]], "relaxed_in": "r²SCAN", "starting_structure": "a calculated one from the Alexandria database"}, "values": {"unscreened_plasma_energy_of_free_electrons_eV": 6.17, "least_unscreened_plasma_energy_over_polarisations_eV": 5.74, "polarisation_of_plasmon_and_onset": "along a", "lowest_plasmon_eV": 11.84, "interband_onset_eV": null, "reflectance_percent": {"450 nm": 75, "550 nm": 68, "633 nm": 62, "650 nm": 61}, "permittivity_at_633_nm": {"ε1": -6.1, "ε2": 24}, "dip_in_reflectance": {"wavelength_nm": 670, "reflectance_percent": 61}, "interband_ε2": {"0.5 eV": 61, "0.75 eV": 51, "1 eV": 32, "1.25 eV": 25, "1.5 eV": 21, "2 eV": 24, "3 eV": 8.1, "5 eV": 2.8}, "plasmonic_quality_−ε1/ε2_at_633_nm": 0.26, "colour_CIELAB": {"L*": 86, "a*": -3, "b*": -6, "C*": 6}, "sunlight_absorbed_by_an_opaque_piece_percent": 27, "daylight_through_a_10_nm_film_percent": 16, "width_of_hyperbolic_range_eV": 0.0, "absorption_of_a_small_sphere_in_water_um2_per_um3": {"400 to 700 nm": 11, "700 to 1350 nm": 4.5}, "mean_interband_ε2_from_800_to_2500_nm": 36}, "ground_state": {"method": "r²SCAN", "program": "dft", "energy_above_hull_meV_per_atom": 36, "magnetic_order": "none"}, "notes_on_the_results": {"notes": ["The free electrons' plasma energy is 6.17 eV (6.6 along a, 6.1 along b and 5.7 along c). The plasmon is given for light polarised along a, where the crystal conducts best. With the transitions between bands, the lowest plasmon lies at 11.84 eV, where that polarisation's ε₁ rises through zero and ε₂, with the free electrons' part, is 0.51.", "Up to 8 eV, the mean ε₂ of the transitions between bands has a local peak of 25 at 2.1 eV. For light polarised along a, the ε₂ of the transitions between bands is already over 1 at 0.3 eV, the lowest energy that is looked at, so no onset is given. A clear window, in which it stays under 1 just above the plasmon, is looked for only where the plasmon lies under 5 eV.", "At 633 nm, depending on the polarisation, it reflects 56% along a, 63% along b and 66% along c, a contrast of 10 points.", "The absorption of a small sphere of it in water has no strong, clear peak between 0.5 and 5 eV, but rises to 185 μm² per μm³ by 5 eV. The sphere's plasmon needs ε₁ near −3.5 and a small ε₂."]}, "run_times": {"this_property": ["r²SCAN single point with independent-particle optics (11 atoms, 288 k-points, 144-point k-mesh for the optics, 142 bands, k·p interpolation between the k-points): 95 s on 4 vCPUs (AMD EPYC)."]}}